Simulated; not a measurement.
{"formula": "Ca2MoO5", "space_group": "C2", "property": "band gap", "method": {"name": "HSE06, without phonons or spin–orbit coupling, but for the values that name the coupling", "program": "dft"}, "notes": ["HSE06's band edges were sought on its k-mesh, at points where the ground state's bands lie at or near their edges, and where its own levels pointed to a narrower gap. So a place that symmetry doesn't fix is usually taken from those bands, and is only rough.", "Coordinates of k are in the reciprocal axes of the conventional cell."], "values": {"band_gap_eV": 4.41, "gap_type": "indirect", "valence_top_at": "zone-boundary point k = (1, 0, −0.5)", "conduction_bottom_at": "near k = (0.27, 0, 0.33)", "least_direct_gap_eV": 4.49, "least_direct_gap_at": "zone-boundary point k = (1, 0, −0.5)", "band_gap_with_spin_orbit_eV": 4.37}, "structure": {"cell": {"a": 10.414, "b": 4.339, "c": 6.45, "beta": 124.41}, "sites": [["Ca", "4c", 0.1963, 0, 0.7431], ["Mo", "2a", 0, 0.0648, 0], ["O", "2a", 0, 0.4727, 0], ["O", "4c", 0.0454, 0.9758, 0.318], ["O", "4c", 0.2134, 0.9985, 0.1276]], "relaxed_in": "r²SCAN", "starting_structure": "a calculated one from the Alexandria database"}, "ground_state": {"method": "r²SCAN", "program": "dft", "energy_above_hull_meV_per_atom": 71, "band_gap_eV": 3.32, "magnetic_order": "none"}, "notes_on_the_results": {"notes": ["The gap with spin–orbit coupling is HSE06's, less the 0.04 eV that the coupling takes from the gap in r²SCAN on this structure."], "on_the_method": {"known_error": "In our tests on 35 oxides of early transition metals to which it gave over 4 eV, HSE06's gap was always wider than the measured one, mostly an edge of absorption, by 1.0 eV on average."}}, "run_times": {"this_property": ["HSE06 single point with band energies (8 atoms, 45 k-points, bands at 11 k-points): 13 s on 16 vCPUs (AMD EPYC).", "r²SCAN+SOC single point with band energies (8 atoms, 72 k-points, with a search for the band edges over many further k-points): 18 s on 16 vCPUs (AMD EPYC).", "Together these used 8.3 vCPU-minutes.", "Of these, the runs added for a study of the band edges with spin–orbit coupling (methods run: r²SCAN+SOC) used 4.8 vCPU-minutes.", "A calculation may also rest on runs that weren't added for it."]}}